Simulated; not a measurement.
{"formula": "LaCoAl4", "space_group": "Cmcm", "property": "Bader charges", "method": {"name": "r²SCAN, with Bader's analysis of the density", "program": "our DFT code", "known_error": "In our tests on over 100 crystals, our DFT code's and VASP's mean charges of an element differed by 0.01 e in the median, and by about 0.3 e at most, in perchlorates, where our DFT code's match a calculation with all the electrons."}, "notes": ["Sites are numbered by element in the order of the structure's list, and are given only where an element's atoms differ by 0.05 e or more.", "A Bader charge is not an oxidation state: in a salt it's usually smaller, and in an alloy it also counts how the atoms share the space.", "Our own script averages the atoms' charges, and gives any maximum of the density on a bond between two like atoms of a non-metal or metalloid to those atoms.", "Electrons between the atoms, as in an electride, count as an atom's unless the density has a maximum there.", "The remaining notes are on the crystal's structure and ground state.", "r²SCAN puts the magnetic metals Cr, Fe and Co too low in energy beside many of their compounds, so one that has been made can seem unstable, most of all where that element is among its competing phases."], "structure": {"cell": {"a": 4.12, "b": 16.066, "c": 6.652}, "sites": [["La", "4c", 0, 0.3841, 0.25], ["Co", "4c", 0, 0.726, 0.25], ["Al", "4a", 0, 0, 0], ["Al", "4c", 0, 0.5832, 0.25], ["Al", "8f", 0, 0.195, 0.0565]], "relaxed_in": "r²SCAN", "starting_structure": "a calculated one from the Alexandria database"}, "values": {"mean_charges_e": {"La": 1.21, "Co": -3.58, "Al": 0.59}, "charges_of_unlike_sites_e": {"Al1": -0.46, "Al2": 0.47, "Al3": 1.18}, "mean_basin_volumes_Å3": {"La": 21.9, "Co": 27.9, "Al": 15.1}}, "ground_state": {"method": "r²SCAN", "program": "our DFT code", "energy_above_hull_meV_per_atom": 51, "magnetic_order": "none"}, "notes_on_the_results": {"notes": ["The remaining notes are on the crystal's structure and ground state.", "The crystal lies 51 meV per atom above another structure of this formula, a measured one (COD 1529171) in space group Pmma."]}, "run_times": {"this_property": ["Our DFT code, r²SCAN single point with Bader charges (12 atoms, 384 k-points): 74 s on 4 vCPUs (Intel Xeon)."]}}